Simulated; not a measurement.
{"fragment": "B", "formula": "B", "face": "Ru(10-15)", "about": "Part of a network of reactions for the thermal atomic layer deposition of Ru on itself. The slab was cut from the crystal at rev-vdW-DF2's lattice (a = 2.711, c = 4.276 Å), and is 7.2 Å thick, with its lowest 50% of atoms held. It has narrow (0001) terraces, between steps of both close-packed sorts. In rev-vdW-DF2's tests of this slab with Cl, CO and an adatom, a finer k-mesh than the energies' moved an energy of adsorption by up to 0.01 eV (0.6%), a wider cell (where the site was the same) by 0.01 eV (0.6%), and more held layers by 0.13 eV (7.0%), where the percentages are of those energies' mean size.", "method": "Plane-wave PAW DFT. rev-vdW-DF2 made the structures and vibrations, from starts that learned potentials proposed, and r²SCAN+rVV10, optB88-vdW and RPBE are single points on those structures. optB88-vdW is close kin to rev-vdW-DF2, so their agreement shows little, and RPBE has no dispersion, so it binds large fragments too weakly. A star marks what is adsorbed. Each fragment is alone in its cell on a clean face, where a film that grows is crowded and rough. Energies are electronic, with no zero-point energy unless they say so. The slab is Ru80, with its lowest 40 atoms held, in a cell of 1.35 nm² by 20 Å, with a dipole correction. Its k-mesh is 2×2 shifted for structures and 3×3 for energies, which are extrapolated from a Gaussian smearing of 0.2 eV. Each energy had a search for lower electronic states. rev-vdW-DF2's also tested for a magnet, and the other methods have spin only where it found one. Free molecules and solids were relaxed in rev-vdW-DF2 too, in cells and meshes of their own, and each method has one cutoff for them and the slab. Atoms count as bonded within 1.22 times the sum of their covalent radii plus 0.1 Å, and hollows of different stacking aren't told apart. Wavenumbers are with the slab held still, so by the reduced mass the stretch of a bond to one of its atoms is too low, by up to about half where that atom is much the lighter.", "search": "The learned potential PET-MAD relaxed 32 starts, which were made by docking it at random sites. Another learned potential relaxed 48 more starts. DFT relaxed 2 of the proposed structures.", "known_errors": ["Against 9 binding energies of H, O and small molecules on Ru, Rh and Ir, derived from measurements, the mean absolute error was 0.33 eV (29% of the mean size) in rev-vdW-DF2, 0.49 (43%) in r²SCAN+rVV10, 0.33 (29%) in optB88-vdW and 0.29 (25%) in RPBE. In rev-vdW-DF2, all of them were too strong. RPBE's error is mostly that of NH₃ and two alkanes, which it binds too weakly or not at all. In rev-vdW-DF2, 7 differences between them of over 0.2 eV (0.61 on average) were 25% off, and 100% had the right sign. So rev-vdW-DF2 missed our pass mark (0.2 eV and 25%, with differences under 50% off and 85% right in sign). Trends between faces are barely tested. No measured case had a halogen, a precursor or a large ligand, or was on Mo or a compound.", "No measured case had B, Si, P, a bare cluster or a C–C scission, and the error in an energy of formation grows with each atom.", "A random 75 early fragments were searched again, about three times as hard and from another seed. In rev-vdW-DF2 that found a state over 0.1 eV lower (3% of a mean formation energy) in 6 of them, by at most 0.8 eV. The larger ones among them had had about 50 to 65 starts on PET-MAD, where later ones have 112."], "formation_energy_eV": {"reaction": "BH3(g) → B* + 1.5 H2(g)", "rev-vdW-DF2": -1.88, "r²SCAN+rVV10": -2.04, "optB88-vdW": -1.67, "RPBE": -1.6, "range": "0.44 eV, 24% of their mean size (0.37 eV without RPBE)", "signs": "agree"}, "in_rev-vdW-DF2": {"bonded": "B to 4 Ru", "bonds_to_the_slab_Å": {"B1–Ru(s)": [2.09, 2.1, 2.12, 2.12]}, "bader_charge_e": -0.12, "work_function_eV": {"clean": 4.87, "with_it": 4.93}, "d_band_centre_of_the_bonded_atoms_when_clean_eV": -1.42, "largest_move_of_a_slab_atom_Å": 0.07, "wavenumbers_cm-1": "372 476 513", "poses_and_their_eV_above_it_on_the_structures_mesh": [["B to 4 Ru", 0.0], ["B to 4 Ru", 0.44]], "structure_Å": "B1 0.00 0.00 -0.08; Ru(s) -0.55 -1.46 -1.47; Ru(s) -0.85 1.32 -1.48; Ru(s) 1.74 -1.21 -0.09; Ru(s) 1.44 1.55 -0.09"}, "run_times": ["a search for a fragment's poses with the learned potential PET-MAD (81 atoms): 68 s on 16 vCPUs (AMD EPYC).", "relaxations with a learned potential, and not DFT (81 atoms): 6 s on one shared H100.", "rev-vdW-DF2 relaxation of a slab, 3 runs (80 to 81 atoms): 45 to 128 s each on 16 vCPUs (AMD EPYC).", "rev-vdW-DF2 single point on a slab, with a search for lower electronic states, 3 runs (80 to 81 atoms): 34 to 385 s each on 16 vCPUs (AMD EPYC).", "r²SCAN+rVV10 single point on a slab, with a search for lower electronic states, 2 runs (80 to 81 atoms): 133 to 139 s each on 16 vCPUs (AMD EPYC).", "optB88-vdW single point on a slab, with a search for lower electronic states, 2 runs (80 to 81 atoms): 45 to 141 s each on 16 vCPUs (AMD EPYC, Intel Xeon).", "RPBE single point on a slab, with a search for lower electronic states, 2 runs (80 to 81 atoms): 31 to 47 s each on 16 vCPUs (AMD EPYC).", "rev-vdW-DF2 force constants of an adsorbate by finite differences in the DFT code (81 atoms): 90 s on 16 vCPUs (AMD EPYC)."]}